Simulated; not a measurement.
{"formula": "TiCrP", "space_group": "Pnma", "property": "Bader charges", "method": {"name": "r²SCAN, with Bader's analysis of the density", "program": "our DFT code", "known_error": "In our tests on over 100 crystals, our DFT code's and VASP's mean charges of an element differed by 0.01 e in the median, and by about 0.3 e at most, in perchlorates, where our DFT code's match a calculation with all the electrons."}, "notes": ["A Bader charge is not an oxidation state: in a salt it's usually smaller, and in an alloy it also counts how the atoms share the space.", "Our own script averages the atoms' charges, and gives any maximum of the density on a bond between two like atoms of a non-metal or metalloid to those atoms.", "Electrons between the atoms, as in an electride, count as an atom's unless the density has a maximum there.", "The remaining notes are on the crystal's structure and ground state.", "r²SCAN can give a metal moments that are too large, or that the real one lacks, and can choose the wrong order."], "values": {"mean_charges_e": {"Ti": 1.33, "Cr": 0.46, "P": -1.79}, "mean_basin_volumes_Å3": {"Ti": 10.2, "Cr": 11.4, "P": 18.5}}, "structure": {"cell": {"a": 6.114, "b": 3.569, "c": 7.34}, "sites": [["Ti", "4c", 0.034, 0.25, 0.1725], ["Cr", "4c", 0.1369, 0.25, 0.5547], ["P", "4c", 0.2575, 0.25, 0.862]], "relaxed_in": "r²SCAN", "starting_structure": "a calculated one from the Open Quantum Materials Database"}, "ground_state": {"method": "r²SCAN", "program": "our DFT code", "energy_above_hull_meV_per_atom": 0, "magnetic_order": "antiferromagnetic"}, "run_times": {"this_property": ["Our DFT code, r²SCAN single point with Bader charges (12 atoms, 540 k-points, spin-polarised): 60 s on 16 vCPUs (AMD EPYC)."]}}